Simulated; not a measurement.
{"formula": "GaCl3", "space_group": "C2/m", "property": "electric field gradients and quadrupole couplings", "method": {"name": "r²SCAN+rVV10", "program": "dft", "known_error": "In our tests on 74 crystals, 83 quadrupole couplings of various elements lay typically 10% from the measured ones, and within 25% four times in five, though small ones can be far off."}, "notes": ["The gradients are for atoms at rest. Vzz is the tensor's principal value of largest size. A coupling is the size of eQVzz/h, for the isotope's tabulated quadrupole moment Q (Stone, IAEA, INDC(NDS)-0833, 2021). A site's number counts its element's sites in the structure's order.", "The remaining notes are on the crystal's structure and ground state.", "In a crystal of molecules, the gap in r²SCAN+rVV10 was typically 35 to 45% narrower than by G₀W₀ in our tests."], "caution": "Some of these results are doubtful; see the notes after them.", "values": {"sites": {"Ga": {"Vzz_1e21_V_per_m2": -10.7, "asymmetry": 0.83, "isotope": "69Ga", "quadrupole_coupling_size_MHz": 44.2, "highest_NQR_line_MHz": 24.5}, "Cl1": {"Vzz_1e21_V_per_m2": -15.3, "asymmetry": 0.44, "Vzz_axis": "at 90° to its shortest bond (to Ga)", "isotope": "35Cl", "quadrupole_coupling_size_MHz": 30.2, "highest_NQR_line_MHz": 15.6}, "Cl2": {"Vzz_1e21_V_per_m2": 20.0, "asymmetry": 0.11, "Vzz_axis": "towards a neighbouring Ga", "isotope": "35Cl", "quadrupole_coupling_size_MHz": 39.6, "highest_NQR_line_MHz": 19.8}, "Cl3": {"Vzz_1e21_V_per_m2": 21.7, "asymmetry": 0.02, "Vzz_axis": "towards a neighbouring Ga", "isotope": "35Cl", "quadrupole_coupling_size_MHz": 43.0, "highest_NQR_line_MHz": 21.5}}}, "structure": {"cell": {"a": 11.917, "b": 6.742, "c": 6.959, "beta": 125.58}, "sites": [["Ga", "4i", 0.1599, 1, 0.0875], ["Cl", "4g", 0, 0.2414, 0], ["Cl", "4i", 0.1937, 1, 0.8192], ["Cl", "4i", 0.3231, 1, 0.4498]], "relaxed_in": "r²SCAN+rVV10", "starting_structure": "a calculated one from the Materials Project"}, "ground_state": {"method": "r²SCAN+rVV10", "program": "dft", "energy_above_hull_meV_per_atom": 0, "magnetic_order": "none"}, "notes_on_the_results": {"notes": ["By Löwdin's projections, Cl1's p orbital along the axis of Vzz holds 1.92 electrons, and the two across it 1.68 each on average; Cl2's p orbital along the axis of Vzz holds 1.58 electrons, and the two across it 1.90 each on average; Cl3's p orbital along the axis of Vzz holds 1.57 electrons, and the two across it 1.90 each on average. These counts move charge from anions to cations, so they compare only between sites with like neighbours, and to about 0.03 electron. In our tests such counts followed large changes of a gradient, but not always those of about 10%.", "Where the asymmetry is near 1, Vzz's sign and axis say little.", "The remaining notes are on the crystal's structure and ground state.", "The crystal's relaxation began in space group P-1 with 8 atoms in the primitive cell, and ended within 0.03 Å of the higher symmetry of space group C2/m."]}, "run_times": {"this_property": ["r²SCAN+rVV10 single point with electric field gradients (8 atoms, 6×6×6 k-mesh): 8 s on 16 vCPUs (AMD EPYC).", "r²SCAN+rVV10 single point (8 atoms, 6×6×6 k-mesh): 20 s on 16 vCPUs (Intel Xeon).", "Together these used 7.5 vCPU-minutes."]}}